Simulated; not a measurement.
{"formula": "Fe2AuAl3", "space_group": "P4/mmm", "property": "Mössbauer parameters", "of": {"nucleus": "197Au"}, "method": {"name": "r²SCAN", "program": "dft", "known_error": "Those of linear gold(I) were 11 to 38% too small, and those of square-planar gold(III) up to 1.9 mm/s off, most of all where the measured one is near zero. These runs use the DFT code's usual PAW data, as the ground state did."}, "notes": ["The hyperfine field rests on the calculated magnetic order, leaves out its orbital and dipolar parts, which can be as large, and isn't given as a value. It has hardly been tested at this nucleus, and may be several times off.", "Spin–orbit coupling is left out, which can move the gradients at and beside Au. In our tests it moved some heavy elements' by next to nothing, and Bi's in Bi₂Se₃ by over half.", "The gradients are those of the magnetic state, whose order, uneven filling of the orbitals or slight distortion can give a site a gradient or an asymmetry that the structure's symmetry forbids.", "The line was fitted to shifts from −1.47 to +2.45 mm/s, so one outside that range may be further off.", "The remaining notes are on the crystal's structure and ground state.", "r²SCAN puts the magnetic metals Cr, Fe and Co too low in energy beside many of their compounds, so one that has been made can seem unstable, most of all where that element is among its competing phases.", "r²SCAN can give a metal moments that are too large, or that the real one lacks, and can choose the wrong order."], "values": {"sites": {"Au": {"isomer_shift_mm_per_s": null, "quadrupole_splitting_mm_per_s": -0.83, "Vzz_1e21_V_per_m2": -7.85, "asymmetry": 0, "Vzz_axis": "along c (towards a neighbouring Fe)", "contact_hyperfine_field_T": null}}}, "structure": {"cell": {"a": 2.972, "c": 9.06}, "sites": [["Fe", "2g", 0, 0, 0.34], ["Au", "1a", 0, 0, 0], ["Al", "1d", 0.5, 0.5, 0.5], ["Al", "2h", 0.5, 0.5, 0.1982]], "relaxed_in": "r²SCAN", "starting_structure": "a calculated one from the Alexandria database"}, "ground_state": {"method": "r²SCAN", "program": "dft", "energy_above_hull_meV_per_atom": 119, "magnetic_order": "antiferromagnetic"}, "notes_on_the_results": {"notes": ["The parameters are for atoms at rest. Velocities are for the γ ray of 77.3 keV. The splitting has the sign of eQVzz, for the ground level's tabulated quadrupole moment Q of +547 mb (Stone, IAEA, INDC(NDS)-0833, 2021).", "At Au the isomer shift comes out as +3.11 mm/s.", "At Au the calculation gives a contact hyperfine field of size 54.7 T.", "By Löwdin's projections in the DFT code, Au's d orbitals hold 9.60 electrons, and dxy + dx²−y² − (dxz + dyz)/2 − dz² is +0.03, with z along the axis of Vzz. These counts move charge from anions to cations, so they compare only between sites with like neighbours, and to about 0.03 electron. A positive imbalance makes Vzz more positive, but uneven p orbitals, which aren't counted, often outweigh it.", "The isomer shift is against a source in Pt, from the density at the nucleus by a straight line that is fitted to the measured shifts of 12 sites. It misses those by nearly a fifth of their range, so the shift isn't given as a value."]}, "run_times": {"this_property": ["r²SCAN single point with electric field gradients (12 atoms, 1,152 k-points, spin-polarised): 69 s on 4 vCPUs (Intel Xeon).", "r²SCAN single point with electric field gradients on a coarser k-mesh as a check (12 atoms, 576 k-points, spin-polarised): 59 s on 4 vCPUs (Intel Xeon).", "r²SCAN single point (12 atoms, 576 k-points, spin-polarised): 20 s on 16 vCPUs (AMD EPYC).", "Together these used 14 vCPU-minutes."]}}